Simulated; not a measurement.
{"formula": "Cs3K2OsO6", "space_group": "C2/m", "property": "a calculation that gave no result", "of": {"calculation": "magnetocrystalline anisotropy", "settings": {"functional": "r2SCAN", "self-consistent": false}}, "method": {"name": "magnetocrystalline anisotropy, for the crystal as relaxed in r²SCAN", "program": "dft"}, "notes": ["The remaining notes are on the crystal's structure and ground state.", "Without a U, r²SCAN can turn an insulating oxide or halide with moments into a metal.", "The magnetic orders were compared without spin–orbit coupling, which is strong on Os, and can change which is lowest.", "r²SCAN can give a metal moments that are too large, or that the real one lacks, and can choose the wrong order."], "caution": "The crystal's structure or ground state is in some doubt; see the notes after the results.", "structure": {"cell": {"a": 6.53, "b": 11.301, "c": 6.679, "beta": 108.57}, "sites": [["Cs", "2a", 0, 0, 0], ["Cs", "4g", 0, 0.3295, 0], ["K", "4h", 0, 0.1659, 0.5], ["Os", "2d", 0, 0.5, 0.5], ["O", "4i", 0.3202, 0, 0.6809], ["O", "8j", 0.1773, 0.3804, 0.668]], "relaxed_in": "r²SCAN", "starting_structure": "a calculated one from the Alexandria database"}, "ground_state": {"method": "r²SCAN", "program": "dft", "energy_above_hull_meV_per_atom": 12, "magnetic_order": "ferromagnetic", "kind_of_order_is_decided_in_this_method": false}, "notes_on_the_results": {"notes": ["The anisotropy is not settled, since the spins' response to spin–orbit coupling could not be solved.", "The remaining notes are on the crystal's structure and ground state.", "The magnetic order is undecided, since the lowest states are too close to rank with confidence.", "Spin–orbit coupling takes the ground state's density of states at the Fermi level from 0.28 to 0.34 per eV per atom."]}, "run_times": {"this_calculation": ["r²SCAN single point with force-theorem magnetic anisotropy, stopped by an error (12 atoms, 180 k-points, spin-polarised): 62 s on 16 vCPUs (Intel Xeon)."]}}